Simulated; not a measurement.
{"formula": "Nd3InN", "space_group": "Pm-3m", "property": "phonon spectrum", "method": {"name": "harmonic phonons by finite displacements in r²SCAN", "program": "Our DFT code for the forces and phonopy 4.13 for the interpolation, with our own scripts for the force constants and sums", "known_error": "In our tests on crystals that r²SCAN makes metals without moments, the entropy at 298 K was typically 2% from the measured one and at worst 13% too low (13 crystals), the highest optical frequency at Γ, without any longitudinal shift, typically 4% and at worst 14% (14), and the zone's boundary wasn't tested."}, "notes": ["The force constants are from frozen waves at 6 distinct wavevectors, on a superlattice that is at least 17 Å across.", "The electrons are smeared by 0.15 eV, which weakens any anomaly that comes from the Fermi surface.", "The sums over the modes are given whether or not the crystal survives to each temperature, and leave out anharmonicity, thermal expansion and the electrons' part.", "The sums also lack the part of the 4f electrons that are held in the core.", "The k-points can move a metal's low modes far: in our tests a denser mesh raised one by half in one metal, and made a large imaginary one real in another.", "An instability that the Fermi surface causes between the calculated wavevectors could be missed, as could a weak one to a uniform strain.", "The Debye temperature is that of a Debye spectrum with the same mean frequency, and can lie far from the usual one, which rests on the sound waves.", "The dispersion's lines are in the reciprocal axes of the conventional cell, and run from Γ up to the wave that doubles the primitive cell. A point with * is interpolated, which is least sure for the lowest branches, and can make a real mode imaginary.", "Our tests of these vibrations against measurement had no crystal with a partly filled 4f shell in the core.", "The remaining notes are on the crystal's structure and ground state.", "Nd is calculated as trivalent, with its 4f electrons held in the core, so their moment and levels are left out. Its PAW file is pslibrary's, regenerated with an added f projector that was set by agreement with VASP."], "values": {"has_imaginary_modes": false, "highest_frequency_cm-1": 417, "optical_frequencies_at_gamma_cm-1": [92, 92, 92, 97, 97, 97, 152, 152, 152, 356, 356, 356], "frequencies_at_zone_boundary_cm-1": {"M": [40, 78, 78, 88, 88, 94, 104, 104, 106, 107, 120, 169, 310, 401, 401], "R": [41, 41, 41, 92, 92, 92, 114, 114, 122, 122, 122, 199, 394, 394, 394], "X": [70, 70, 76, 76, 76, 96, 98, 106, 106, 138, 138, 138, 323, 323, 417]}, "dispersion_cm-1": {"(ζ, 0, 0)": {"ζ = 0": [0, 0, 0, 92, 92, 92, 97, 97, 97, 152, 152, 152, 356, 356, 356], "ζ = 1/8*": [22, 22, 37, 92, 92, 94, 94, 97, 97, 150, 150, 150, 349, 349, 364], "ζ = 1/4*": [42, 42, 65, 87, 89, 89, 99, 100, 100, 145, 145, 146, 336, 336, 384], "ζ = 3/8*": [59, 59, 79, 83, 83, 84, 102, 104, 104, 140, 140, 141, 326, 326, 407], "ζ = 1/2": [70, 70, 76, 76, 76, 96, 98, 106, 106, 138, 138, 138, 323, 323, 417]}, "(ζ, ζ, 0)": {"ζ = 0": [0, 0, 0, 92, 92, 92, 97, 97, 97, 152, 152, 152, 356, 356, 356], "ζ = 1/8*": [30, 32, 50, 92, 92, 94, 95, 96, 99, 146, 148, 152, 343, 357, 358], "ζ = 1/4": [51, 57, 78, 82, 87, 92, 96, 99, 108, 131, 138, 155, 322, 369, 370], "ζ = 3/8*": [47, 74, 77, 79, 89, 97, 100, 102, 109, 116, 126, 164, 312, 390, 391], "ζ = 1/2": [40, 78, 78, 88, 88, 94, 104, 104, 106, 107, 120, 169, 310, 401, 401]}, "(ζ, ζ, ζ)": {"ζ = 0": [0, 0, 0, 92, 92, 92, 97, 97, 97, 152, 152, 152, 356, 356, 356], "ζ = 1/8*": [37, 37, 60, 90, 91, 91, 97, 98, 98, 144, 144, 154, 352, 352, 352], "ζ = 1/4*": [57, 57, 71, 85, 85, 96, 103, 105, 105, 128, 128, 166, 361, 361, 361], "ζ = 3/8*": [50, 50, 51, 89, 89, 95, 113, 113, 116, 119, 119, 188, 384, 384, 384], "ζ = 1/2": [41, 41, 41, 92, 92, 92, 114, 114, 122, 122, 122, 199, 394, 394, 394]}}, "density_of_states": {"bin_width_cm-1": 25, "percent_of_modes": [0, 4, 14, 26, 22, 8, 5, 1, 0, 0, 0, 0, 2, 5, 5, 7, 1]}, "mean_frequency_cm-1": 151, "mean_frequency_by_element_cm-1": {"Nd": 102, "In": 92, "N": 360}, "debye_temperature_of_the_mean_frequency_K": 290, "widest_gap_cm-1": 111, "branch_groups": [{"branches": 12, "range_cm-1": [0, 199], "kinetic_energy_percent": {"Nd": 75, "In": 25}}, {"branches": 3, "range_cm-1": [310, 417], "kinetic_energy_percent": {"N": 98}}], "zero_point_energy_meV_per_atom": 28.1, "vibrational_free_energy_meV_per_atom": {"50 K": 27, "100 K": 21, "200 K": -3, "298 K": -38, "600 K": -189, "1000 K": -449}, "vibrational_entropy_J_per_K_mol_atoms": {"50 K": 6.0, "100 K": 16.0, "200 K": 29.8, "298 K": 38.9, "600 K": 55.8, "1000 K": 68.4}, "isochoric_heat_capacity_J_per_K_mol_atoms": {"50 K": 10.9, "100 K": 17.5, "200 K": 22.0, "298 K": 23.4, "600 K": 24.5, "1000 K": 24.8}, "isochoric_specific_heat_at_298_K_J_per_g_K": 0.209, "mean_on_site_force_constant_N_per_m": {"Nd": 100, "In": 59, "N": 108}, "rms_displacement_along_one_axis_at_298_K_Å": {"Nd": 0.088, "In": 0.093, "N": 0.079}, "rms_displacement_along_one_axis_at_0_K_Å": {"Nd": 0.037, "In": 0.041, "N": 0.059}}, "structure": {"cell": {"a": 5.027}, "sites": [["Nd", "3c", 0, 0.5, 0.5], ["In", "1a", 0, 0, 0], ["N", "1b", 0.5, 0.5, 0.5]], "relaxed_in": "r²SCAN", "starting_structure": "a measured one from the Crystallography Open Database"}, "ground_state": {"method": "r²SCAN", "program": "our DFT code", "energy_above_hull_meV_per_atom": 0, "magnetic_order_without_4f_moments": "none"}, "notes_on_the_results": {"notes": ["The zone's boundary is listed only where a wave doubles the cell. The softest mode there has 100% of its kinetic energy on Nd. Nd moves furthest."]}, "run_times": {"this_property": ["Our DFT code, r²SCAN single point (5 atoms, 864 k-points): 13 s on 4 vCPUs (Intel Xeon).", "Our DFT code, r²SCAN single point, 15 runs: from 26 s (5 atoms, 864 k-points) to 2.9 min (20 atoms, 216 k-points) on 16 vCPUs, summing to 21 min.", "phonopy, phonon spectrum and thermal properties from given force constants (5 atoms): 1 s on 4 vCPUs (AMD EPYC).", "phonopy, phonon density of states from given force constants (5 atoms): 2 s on 4 vCPUs (AMD EPYC).", "phonopy, phonon dispersion from given force constants (5 atoms): 2 s on 4 vCPUs (AMD EPYC).", "Together these used 5.6 vCPU-hours."]}}